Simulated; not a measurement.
{"formula": "AgVF6", "space_group": "C2/m", "property": "lattice thermal conductivity", "of": {"temperature_K": 300}, "method": {"name": "harmonic phonons by finite displacements in r²SCAN", "program": "Our DFT code for the forces and phonopy 4.13 for the interpolation, with our own scripts for the force constants and sums", "known_error": "In our tests of r²SCAN, 11 of 136 crystals with a measured structure had an imaginary mode, and in 7 crystals whose lowest mode was at 20i to 73i cm⁻¹, VASP's lay within 9 cm⁻¹ of it."}, "notes": ["The remaining notes are on the crystal's structure and ground state.", "r²SCAN puts Cu's and Ag's filled d levels too high, so such a compound's gap is typically 1 to 2 eV too narrow, and can close."], "caution": "Some of these results are doubtful; see the notes after them.", "structure": {"cell": {"a": 8.079, "b": 6.165, "c": 5.184, "beta": 116.81}, "sites": [["Ag", "2a", 0, 0, 0], ["V", "2d", 0, 0.5, 0.5], ["F", "4i", 0.271, 0, 0.4714], ["F", "8j", 0.0702, 0.2954, 0.7736]], "relaxed_in": "r²SCAN", "starting_structure": "a calculated one, made by putting other elements into a structure from the Materials Project or the Crystallography Open Database and relaxing it with the learned potential PET-OMat"}, "values": {"conductivity_W_per_m_K": null}, "ground_state": {"method": "r²SCAN", "program": "our DFT code", "energy_above_hull_meV_per_atom": 9, "magnetic_order": "none"}, "notes_on_the_results": {"notes": ["No conductivity was calculated, since the Boltzmann equation needs every phonon to be real.", "There are imaginary modes at 3 of the 6 wavevectors that were calculated. The lowest calculated mode is 32i cm⁻¹ at Γ. It has 100% of its kinetic energy on F. F moves furthest. So the crystal would distort at 0 K, unless zero-point motion prevents it. Heat can make such a structure stable, which harmonic phonons can't show.", "The remaining notes are on the crystal's structure and ground state.", "The crystal's relaxation moved far from the starting structure.", "The crystal lies 9 meV per atom above another structure of this formula, one from Alexandria in space group R-3."]}, "run_times": {"this_property": ["Our DFT code, r²SCAN single point, 19 runs (8 atoms, 6×6×6 k-mesh): 12 to 25 s each on 4 vCPUs, summing to 6.5 min.", "Our DFT code, r²SCAN single point, 50 runs (16 atoms, 108 k-points): 9 to 13 s each on 16 vCPUs (AMD EPYC), summing to 9.0 min.", "Our DFT code, r²SCAN DFPT permittivity and Born charges with their ground state (8 atoms, 6×6×6 k-mesh, further k-points of its own for the field's response): 2.0 min on 4 vCPUs (Intel Xeon Platinum 8488C).", "phonopy, phonon spectrum and thermal properties from given force constants (8 atoms): 4 s on 4 vCPUs (AMD EPYC).", "phonopy, phonon density of states from given force constants (8 atoms): 3 s on 4 vCPUs (AMD EPYC).", "Together these used 3.0 vCPU-hours."]}}